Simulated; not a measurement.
{"formula": "Bi2MgS4", "space_group": "C2/m", "property": "point defect", "of": {"defect": "S vacancy", "site": ["S", "4i", 0.1659, 0, 0.6766]}, "method": {"name": "HSE06 supercell at one k-point, with the atoms held where r²SCAN left them after a search in PBEsol, and corrected for its size", "program": "VASP 6.6.1, with our DFT code for the band gap and the permittivities, and pydefect 0.10.1 for the correction", "known_error": "Seven anion vacancies' levels were 0.5 eV from measured ones on average."}, "notes": ["The remaining notes are on the crystal's structure and ground state.", "Without spin–orbit coupling, the gap in r²SCAN of a compound of Pb, Bi or Po can be far wider than the real one, as it is in PbTe and Bi₂Te₃.", "With spin–orbit coupling a gap in r²SCAN is usually too narrow, so it needn't be nearer the real one than the gap without."], "caution": "Some of these results are doubtful; see the notes after them.", "structure": {"cell": {"a": 12.774, "b": 3.919, "c": 15.033, "beta": 114.83}, "sites": [["Bi", "4i", 0.222, 0, 0.37], ["Bi", "4i", 0.3532, 0, 0.1367], ["Mg", "2a", 0, 0, 0], ["Mg", "2c", 0, 0, 0.5], ["S", "4i", 0.0099, 0, 0.1717], ["S", "4i", 0.1659, 0, 0.6766], ["S", "4i", 0.3441, 0, 0.9605], ["S", "4i", 0.3936, 0, 0.5476]], "relaxed_in": "r²SCAN", "starting_structure": "a calculated one from the Open Quantum Materials Database"}, "values": {"host_band_gap_eV": 2.33, "stable_charges": [2, 0], "further_charges_may_be_stable": true, "transition_levels": [{"charges": "+2/0", "above_valence_band_eV": 1.34, "below_conduction_band_eV": 0.99}]}, "ground_state": {"method": "r²SCAN", "program": "our DFT code", "energy_above_hull_meV_per_atom": 0, "magnetic_order": "none"}, "notes_on_the_results": {"notes": ["Charges from +2 to −4 were calculated, in a supercell of 70 atoms whose images lie 11.7 Å apart. There, at one mean-value k-point, away from Γ, VASP relaxed 24 defect structures with PBEsol, and then, with r²SCAN, the best at each charge that the defect held. A relaxation stops, often at its first step in the second functional, once it is predicted to gain under 4 meV more in the first or 8 meV in the second, and that gain is counted. One that runs out of steps may have up to 50 meV left. The size correction (after Kumagai and Oba) uses a static permittivity taken as 22 to 59 by axis. In our DFT code's perturbation theory with r²SCAN a polar vibration is too near zero in frequency to fix the permittivity, and that vibration is taken as real and very soft. Of three sites it is on the one that is lowest at a charge of +2, by 0.26 and 0.35 eV in PBEsol. Its other charges were started only there, and on another site its levels may differ. Of the four sites that S has, only three were calculated.", "VASP then ran HSE06 on seven of the defect's structures and on the perfect cell, with the atoms held. Those are the states that were stable in r²SCAN or might become so, and the hybrid hasn't tested any other charge. The valence-band top is the perfect cell's highest level, moved by r²SCAN's step from its k-point to the true top, and the gap of 2.3 eV is HSE06's by our DFT code. These values leave out spin–orbit coupling, which narrows the ground state's gap by 0.53 eV.", "The study in r²SCAN has these doubts. A charge more negative than −2 would be unusual for this defect, and isn't counted. Whether a charge more negative than 0 is stable isn't known, since that turns on an energy that this method can't give. The hybrid ran only on its structures, so a level beside a charge of −4 isn't settled here either.", "As the Fermi level rises through the gap, the defect's charge seems to go from +2 to 0, then −4. (+2/0) lies 1.34 eV above the valence-band top and 0.99 eV below the conduction-band bottom. It takes more than one electron at once (negative U), and there the charge +1 lies 0.20 eV higher. (0/−4) isn't settled, and came out 1.83 eV above the valence-band top and 0.50 eV below the conduction-band bottom. It takes more than one electron at once (negative U), and there the charge −1 lies 0.32 eV higher, −2 lies 0.10 eV higher and −3 lies 0.21 eV higher.", "Counting from the valence-band top, the study from r²SCAN's energies, in the same gap, has (+2/0) at 1.31 eV; (0/−4) at 1.82 eV. Not all of that study's levels are settled.", "At a charge of +2, its nearest Mg (at first 2.61 Å away) moves about 0.4 Å outwards, and its 2 nearest Bi (at first 2.69 Å away) move about 0.2 Å outwards. At a charge of 0, its nearest Mg (at first 2.61 Å away) moves about 0.35 Å outwards, and its 2 nearest Bi (at first 2.69 Å away) move about 0.25 Å inwards. At a charge of −4, one Bi atom nearby moves 2.7 Å, into the empty site, and then has 3 Bi at 2.93 to 3.22 Å and 1 Mg at 2.98 Å.", "At a charge of −4 the defect has more electrons than its kind usually holds. The extra electrons may be trapped on the host's atoms beside it, and no run shows whether they would be lower if trapped far away.", "At a charge of −4 it has in effect become Bi on S's site beside a vacancy of Bi. No barrier to that change was calculated, so a plain vacancy may persist, with other levels. Only the nearest neighbours are listed, so longer bonds may be left out."]}, "run_times": {"this_property": ["Our DFT code, r²SCAN single point (14 atoms, 36 k-points): 9 s on 4 vCPUs (AMD EPYC).", "Our DFT code, r²SCAN single point (14 atoms, 144 k-points): 7 s on 16 vCPUs (AMD EPYC).", "Our DFT code, HSE06 single point with band energies (14 atoms, 36 k-points, bands at 6 k-points): 2.5 min on 16 vCPUs (AMD EPYC).", "Our DFT code, r²SCAN single point with band energies (14 atoms, 64 k-points, bands at 4 k-points): 16 s on 4 vCPUs (AMD EPYC).", "Our DFT code, r²SCAN DFPT Γ-point phonons, permittivity and Born charges with their ground state (14 atoms, 54 k-points, further k-points of its own for the field's response): 65 s on 16 vCPUs (AMD EPYC).", "Our DFT code, r²SCAN DFPT Γ-point phonons with their ground state (14 atoms, 225 k-points): 88 s on 16 vCPUs (AMD EPYC).", "pydefect, finite-size charge corrections, 32 runs: 2 to 3 s each on 4 vCPUs, summing to 73 s.", "Its runs, timed or not, include those on the perfect crystal, and the semilocal search for the defect's structures."]}}